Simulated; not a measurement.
{"title": "A matched pair for the selective deposition of HfO₂: Hf(MeCp)₂Me(OMe), with EtOH as the inhibitor, on Cu(111) and on SiO₂", "precursor": "Hf(MeCp)₂Me(OMe) [methoxo(methyl)bis(methylcyclopentadienyl)hafnium]", "inhibitor": "EtOH [ethanol]", "co-reactant": "H₂O [water]", "series": ["Selective deposition: each precursor, after EtOH [ethanol], on two surfaces. The first is bare Cu(111), and the second is amorphous SiO₂ with 4.1 OH per nm²", "Selective deposition: Hf(MeCp)₂Me(OMe) [methoxo(methyl)bis(methylcyclopentadienyl)hafnium], after each inhibitor, on two surfaces. The first is bare Cu(111), and the second is amorphous SiO₂ with 4.1 OH per nm²"], "method": "Plane-wave PAW DFT, on periodic slabs. Learned potentials quenched any glass and proposed the poses and paths, and r²SCAN+rVV10 refined the lowest, so it gives the structures, bond lengths and charges. The other functionals' energies are single points on those structures, with hybrids only where the slab has a gap. A lower pose or path may exist, and only a few sorts of first reaction were searched. On a layer those were up to three sorts at what is left of the surface, and one attack on the inhibitor.", "known_errors": "Such calculations failed our test of whether they predict a measured selectivity. A kinetic rule, which we fixed beforehand, turned their energies into a call of growth on one surface, on the other, or with no selectivity. It was right for 22 of 50 published cases (44%), where always saying “no selectivity” is right for 25. Of the 25 selective cases it got 6 and had 3 backwards, and it called 9 of the other 25 selective. Where all the functionals agreed it was right for 19 of 38. On 24 further cases it got 11, as does that same guess. This tests the slabs, the energies and that rule together, and says nothing of any one energy's accuracy. The simpler comparisons of rates that are given here weren't tested themselves, and neither they nor the methods' agreement should be read as a forecast of whether or where a film grows. Each surface is one small, ideal patch, which is taken to stay as it is. A rate is that of the most reactive site that was found, however scarce, so a face with few such sites can seem as reactive as one with many. Steps, grain boundaries, dirt, later reactions, the precursor's decomposition in the gas and the growth of nuclei are left out, so a ratio of first steps' rates isn't a film's selectivity. This method's transition states missed our check against measurements: r²SCAN+rVV10 put 18 of 19, mostly of small molecules on silicon and metals, lower against the gas than experiments do, and was off by 0.38 eV on average (76% of their mean size, or 3.7 decades in a rate at 250 °C), and rev-vdW-DF2 by 0.30 eV (59%). A second check judged r²SCAN+rVV10's mean errors by pass marks that we fixed beforehand. Its measurements are mostly of small molecules, and its desorptions mostly of weakly bound ones, near 200 K. The 55 free-energy barriers to desorption from metals were 22% off, mostly too high, which passes, but is no better than guessing one value for all (rev-vdW-DF2 was 30% off, mostly too low, and misses). Without Au and Ag r²SCAN+rVV10's error is 32%, which would miss. The 31 on bare oxides and graphite were 18% off, which passes (rev-vdW-DF2 was 29% off, and misses). The 20 prefactors of desorption were 1.5 decades off, mostly too high, which only just passes, but is no better than guessing one value for all. The 16 free-energy barriers to a first reaction on metals were 26% off, mostly too low, which misses (rev-vdW-DF2 was 26% off, mostly too low, and misses). The 14 free-energy barriers to a layer's decomposition on metals were 51% off, mostly too high, which misses, and is no better than guessing one value for all (rev-vdW-DF2 was 50% off, and misses). The worst was four times too high, in a perfect layer that left its fragments no free site, and 3 more layers gave no value. The 10 chances that a precursor reacts at a collision were 4.2 decades off, too high in 8, which misses, and is no better than guessing one value for all (rev-vdW-DF2 was 4.0 decades off, too high in 8, and misses). About half of those references are our estimates from the dose that saturates a face, whereas the calculation is for its best site. The 12 chances that H₂ or CH₄ reacts at a collision with a metal were 1.6 decades off, too high in 12, which passes (rev-vdW-DF2 was 1.0 decades off, too high in 10, and passes). The 43 full layers' densities were 27% off, which misses. On metals the outcome was right for 42 of 43 molecules that react on heating, and 18 of 27 that leave whole, which misses. Another 5 of its slowest cases hadn't ended. No rate was checked for a precursor of Mo, Ru or Hf, on a native oxide, or for any precursor on a layer. The SiO₂ slab isn't in its lowest form. The values here count from the slab as it was prepared, unless they say otherwise.", "definitions": "Energies are electronic ones, in eV, with no zero-point term. A binding energy, a top and a reaction energy count from the surface and the molecule apart, and are negative where they lie lower. A reaction's top is its highest saddle, or what stands in for one, and its products may lie higher still. Its barrier is that top above the whole molecule's bound state, as it's given. No barrier was searched between that state and the gas or a path's start, so the desorption barrier is taken as the binding's size. A reaction's values are those of the site where its path was followed, and its product may lie lower at another. A table of the fastest reaction's rates takes each method's own fastest at each temperature. But on a layer each reaction's way in from the gas was followed too, and gives the top where it's the harder step. A layer's loss counts from the intact layer, with any co-reactant apart. It's that of one of the better-held molecules, so a weaker one may go sooner, and the last ones later. A method that has no value for it is given r²SCAN+rVV10's in the fates. Those and the uptakes are a freshly dosed layer's, before any co-reactant. A star marks what is bound to the surface, and ·H a molecule or ligand that has taken up a hydrogen.", "rates": {"about": "Rates are by transition-state theory, from each named method's energies on r²SCAN+rVV10's structures, with a value for each temperature. The spread is the range of the methods' logarithms. rev-vdW-DF2 and optB88-vdW are close kin, so their agreement shows little. Gases are ideal, with their translation, rigid rotation, symmetry number and spin. Calculated vibrations are r²SCAN+rVV10's harmonic ones, of the whole molecule and of the surface's light atoms that it engages. A small imaginary one counts as real, and any under 50 cm⁻¹ is raised to that. Estimated vibrations come from a rule of ours, which turns a gas's rigid motions into soft vibrations and is fitted to calculated ones, so their prefactors are only typical ones. On 919 calculated states, most of them outside that fit, it misses the free energy's thermal part by 12% on average (about 13-fold in a rate at 280 °C), and by far more with bulky ligands, so it's shifted to match a like calculated state where there is one. For a bulky precursor that is bonded or reacting on an insulator's layer, that shift instead comes from fits of ours to how tightly its structure is held, made on about 4,000 calculated states. With each face left out in turn, they miss those states' thermal part by 5% on average (about threefold in a rate at 250 °C). They're less sure in the most crowded states, and at a top that is no saddle. On a conductor's layer the same fits are used, and are less sure, since they were made on insulators. They're corrected there by half of their mean miss on the clean face, for that precursor or else for others. Every site is taken to cover 0.2 nm², to match the calculated one, to ignore its neighbours and to trap each molecule that strikes it while it's empty. Desorption follows from that by detailed balance. “At once” marks a constant over kT/h, about 10¹³ s⁻¹, where this theory fails and no spread is given. A reaction's rate is how fast an unreacted site is converted for good, if that were its only reaction. A product can fall back until its by-product leaves, or until a further step uses it up, which is assumed to take a second. Only the time that a site spends unreacted is counted, so a rate can exceed that step's. A layer's group that leaves as a molecule counts as lost only once it's in the gas. An H atom that splits off an arriving molecule on a metal is assumed not to return. The rate includes the wait for a molecule, so it can't exceed the collisions, and methods that all reach that limit may still differ on the barrier. Tunnelling, other conformers and a weakly bound molecule's free gliding are left out, so the spread isn't the whole error. These are single steps on an ideal face, and not rates of growth.", "celsius": [150, 250, 350], "pressures_Pa": {"precursor": 10, "inhibitor": 100, "co-reactant": 100}}, "surfaces": {"Cu(111)": {"is": "bare Cu(111)", "work_function_eV": {"r²SCAN+rVV10": 4.94}}, "SiO₂": {"is": "amorphous SiO₂ with 4.1 OH per nm²", "note": "This is one patch of 1.5 nm² of one glass, whose sites differ from each other and from other patches'. It has strained small rings, and hollows about 5 Å deep.", "its_form_here": "These are the values of another form of the surface, 0.02 eV below the prepared one in r²SCAN+rVV10, to which it relaxed once a molecule was taken off.", "slab's_band_edges_from_the_vacuum_eV": {"r²SCAN+rVV10": {"highest_filled": -7.93, "lowest_empty": -1.73}, "HSE06-D3(BJ)": {"highest_filled": -8.87, "lowest_empty": -1.54}}}}, "precursor_on_the_clean_surfaces": {"Cu(111)": {"cell": "1.48 nm², 108 atoms before the gas, 3×3 k-points and 540 eV", "whole_molecule": {"held_by": "no bond or hydrogen bond, going by distances", "shortest_distances_Å": {"its H to the face's Cu": 1.98}, "bader_charge_of_the_bound_molecule_e": 0.03, "binding_energy_eV": {"r²SCAN+rVV10": -1.19, "rev-vdW-DF2": -0.87, "optB88-vdW": -1.08, "spread": "0.32 eV (27%)"}, "vibrations": "calculated", "desorption": {"log10_prefactor_per_second_at_250_C": 18.1, "log10_rate_constant_per_second": {"r²SCAN+rVV10": [4.6, 7.2, 9.0], "rev-vdW-DF2": [8.3, 10.2, 11.5], "optB88-vdW": [5.9, 8.3, 9.8], "spread": [3.7, 3.0, 2.5]}}}, "fastest_reaction_by_r²SCAN+rVV10_at_250_C": {"equation": "Hf(MeCp)₂Me(OMe) → C₁₄H₁₉HfO* + H*, by C–H scission", "doubts": ["Some of these results are doubtful; see the notes after them."], "sort": "scission of one of its C–H bonds", "lengths_at_its_top_Å": {"C–H, parting": 1.7}, "bader_charge_of_the_gas's_atoms_at_its_end_e": -0.62, "barrier_eV": {"r²SCAN+rVV10": 1.13, "rev-vdW-DF2": 1.34, "optB88-vdW": 1.42, "spread": "0.29 eV (26%)"}, "reaction_energy_eV": {"r²SCAN+rVV10": -1.23, "rev-vdW-DF2": -0.53, "optB88-vdW": -0.6, "spread": "0.70 eV (57%)"}, "vibrations": "calculated", "log10_prefactor_per_second_at_250_C": 10.9, "notes_on_the_results": {"doubts": ["By r²SCAN+rVV10 at 250 °C its H could return within a second, so its rate holds only if that H is carried off.", "Its reaction energy is that of a lower form of the product, to which no way was calculated."]}}, "log10_rate_of_the_fastest_reaction_per_site_per_second": {"r²SCAN+rVV10": [-1.3, -1.9, -2.1], "rev-vdW-DF2": [-7.6, -6.8, -6.2], "optB88-vdW": [-6.1, -5.6, -5.2], "spread": [6.3, 4.9, 4.1]}, "other_reactions": [{"equation": "Hf(MeCp)₂Me(OMe) → Hf(MeCp)₂(OMe)* + Me*", "doubts": ["Some of these results are doubtful; see the notes after them."], "r²SCAN+rVV10": {"reaction_energy_eV": -1.2}, "notes_on_the_results": {"doubts": ["Its top is a constrained structure, and no saddle.", "At 250 °C its product mostly falls back."]}}]}, "SiO₂": {"cell": "1.45 nm², 101 atoms before the gas, 1×1 k-points and 540 eV", "whole_molecule": {"held_by": "1 hydrogen bond between its O and the face's H", "shortest_distances_Å": {"its O to the face's H": 1.56}, "its_most_stretched_bond": "Hf–O, by 4%", "bader_charge_of_the_bound_molecule_e": 0.09, "binding_energy_eV": {"r²SCAN+rVV10": -1.55, "rev-vdW-DF2": -1.45, "optB88-vdW": -1.84, "HSE06-D3(BJ)": -1.7, "ωB97M-V": -1.61, "spread": "0.39 eV (25%)"}, "vibrations": "calculated", "desorption": {"log10_prefactor_per_second_at_250_C": 20.0, "log10_rate_constant_per_second": {"r²SCAN+rVV10": [2.6, 6.0, 8.2], "rev-vdW-DF2": [3.8, 6.9, 9.0], "optB88-vdW": [-0.9, 3.1, 5.8], "HSE06-D3(BJ)": [0.8, 4.5, 6.9], "ωB97M-V": [1.9, 5.4, 7.7], "spread": [4.7, 3.8, 3.2]}}}, "fastest_reaction_by_r²SCAN+rVV10_at_250_C": {"equation": "O–H* + Hf(MeCp)₂Me(OMe) → O–Hf(MeCp)₂(OMe)* + CH₄", "doubts": ["Some of these results are doubtful; see the notes after them."], "sort": "exchange of its Me with the face's O–H", "lengths_at_its_top_Å": {"O–H, parting": 1.29, "Hf–C, parting": 2.41, "H–C, forming": 1.38, "Hf–O, forming": 3.57}, "barrier_eV": {"r²SCAN+rVV10": 0.81, "rev-vdW-DF2": 0.73, "optB88-vdW": 0.78, "HSE06-D3(BJ)": 0.91, "ωB97M-V": 1.0, "spread": "0.27 eV (33%)"}, "reaction_energy_with_the_by_product_in_the_gas_eV": {"r²SCAN+rVV10": -2.88, "rev-vdW-DF2": -2.74, "optB88-vdW": -3.15, "HSE06-D3(BJ)": -2.94, "ωB97M-V": -2.95, "spread": "0.41 eV (14%)"}, "desorption_barrier_of_the_by_product_eV": "The products lie under 0.1 eV higher apart than where the path ended, which may be a strained state.", "vibrations": "calculated and estimated", "log10_prefactor_per_second_at_250_C": 12.4, "notes_on_the_results": {"doubts": ["Another proposed path, which might be lower, came to nothing in DFT."]}}, "log10_rate_of_the_fastest_reaction_per_site_per_second": {"r²SCAN+rVV10": [3.4, 3.3, 2.2], "rev-vdW-DF2": [3.9, 3.1, 2.1], "optB88-vdW": [3.7, 4.1, 4.0], "HSE06-D3(BJ)": [2.4, 3.6, 2.7], "ωB97M-V": [2.5, 2.9, 1.7], "spread": [1.5, 1.2, 2.3]}, "other_reactions": [{"equation": "O–H* + Hf(MeCp)₂Me(OMe) → O–Hf(MeCp)₂Me* + MeOH", "r²SCAN+rVV10": {"reaction_energy_with_the_by_product_in_the_gas_eV": -1.07}}]}}, "inhibitor_on_the_clean_surfaces": {"Cu(111)": {"cell": "0.88 nm², 64 atoms before the gas, 4×4 k-points and 540 eV", "whole_molecule": {"held_by": "1 bond between its O and the face's Cu", "shortest_distances_Å": {"its O to the face's Cu": 2.19}, "bader_charge_of_the_bound_molecule_e": 0.0, "binding_energy_eV": {"r²SCAN+rVV10": -0.65, "rev-vdW-DF2": -0.46, "optB88-vdW": -0.53, "spread": "0.19 eV (29%)"}, "vibrations": "calculated", "desorption": {"log10_prefactor_per_second_at_250_C": 15.9, "log10_rate_constant_per_second": {"r²SCAN+rVV10": [9.3, 10.6, 11.4], "rev-vdW-DF2": [11.5, 12.3, 12.9], "optB88-vdW": [10.6, 11.7, 12.3], "spread": [2.2, 1.7, 1.5]}}}, "fastest_reaction_by_r²SCAN+rVV10_at_250_C": {"equation": "EtOH → OEt* + H*, by O–H scission", "doubts": ["Some of these results are doubtful; see the notes after them."], "sort": "scission of its O–H bond", "lengths_at_its_top_Å": {"O–H, parting": 1.39}, "bader_charge_of_the_gas's_atoms_at_its_end_e": -0.89, "barrier_eV": {"r²SCAN+rVV10": 1.13, "rev-vdW-DF2": 1.17, "optB88-vdW": 1.22, "spread": "0.09 eV (8%)"}, "vibrations": "calculated", "log10_prefactor_per_second_at_250_C": 12.9, "notes_on_the_results": {"doubts": ["By r²SCAN+rVV10 at 250 °C its H could return within a second, so its rate holds only if that H is carried off.", "Its reaction energy is that of a lower form of the product, to which no way was calculated."]}}, "log10_rate_of_the_fastest_reaction_per_site_per_second": {"r²SCAN+rVV10": [-2.1, -1.3, -0.7], "rev-vdW-DF2": [-4.8, -3.4, -2.5], "optB88-vdW": [-4.6, -3.3, -2.4], "spread": [2.7, 2.1, 1.8]}, "other_reactions": [{"equation": "EtOH → C₂H₅O* + H*, by C–H scission", "doubts": ["Some of these results are doubtful; see the notes after them."], "notes_on_the_results": {"doubts": ["Its reaction energy is that of a lower form of the product, to which no way was calculated."]}}]}, "SiO₂": {"cell": "1.45 nm², 101 atoms before the gas, 1×1 k-points and 540 eV", "whole_molecule": {"held_by": "1 hydrogen bond between its O and the face's H and 1 hydrogen bond between its H and the face's O", "shortest_distances_Å": {"its O to the face's H": 1.59, "its H to the face's O": 1.91}, "bader_charge_of_the_bound_molecule_e": 0.04, "binding_energy_eV": {"r²SCAN+rVV10": -1.0, "rev-vdW-DF2": -0.98, "optB88-vdW": -1.11, "HSE06-D3(BJ)": -1.01, "ωB97M-V": -0.96, "spread": "0.15 eV (15%)"}, "vibrations": "calculated", "desorption": {"log10_prefactor_per_second_at_250_C": 17.0, "log10_rate_constant_per_second": {"r²SCAN+rVV10": [6.3, 8.3, 9.7], "rev-vdW-DF2": [6.5, 8.5, 9.9], "optB88-vdW": [5.0, 7.3, 8.8], "HSE06-D3(BJ)": [6.1, 8.2, 9.6], "ωB97M-V": [6.7, 8.7, 10.0], "spread": [1.7, 1.4, 1.2]}}}, "fastest_reaction_by_r²SCAN+rVV10_at_250_C": {"equation": "OH* + EtOH → OEt* + H₂O", "doubts": ["Some of these results are doubtful; see the notes after them."], "sort": "condensation of its O–H with the face's O–H group", "lengths_at_its_top_Å": {"O–H, parting": 1.16, "Si–O, forming": 1.79, "H–O, forming": 1.18}, "barrier_eV": {"r²SCAN+rVV10": 1.32, "rev-vdW-DF2": 1.33, "optB88-vdW": 1.42, "HSE06-D3(BJ)": 1.5, "ωB97M-V": 1.47, "spread": "0.18 eV (14%)"}, "reaction_energy_with_the_by_product_in_the_gas_eV": {"r²SCAN+rVV10": -0.16, "rev-vdW-DF2": -0.16, "optB88-vdW": -0.21, "HSE06-D3(BJ)": -0.16, "ωB97M-V": -0.19, "spread": "0.05 eV (31%)"}, "desorption_barrier_of_the_by_product_eV": "The products lie under 0.1 eV higher apart than where the path ended, which may be a strained state.", "vibrations": "calculated", "log10_prefactor_per_second_at_250_C": 11.5, "notes_on_the_results": {"doubts": ["A stretch of its way has no located saddle, and a higher one may lie there.", "One of its bonds parts where no saddle was located, so its saddle is that of another stage."]}}, "log10_rate_of_the_fastest_reaction_per_site_per_second": {"r²SCAN+rVV10": [-3.2, -2.5, -2.2], "rev-vdW-DF2": [-3.6, -2.9, -2.5], "optB88-vdW": [-3.5, -2.5, -2.1], "HSE06-D3(BJ)": [-4.0, -4.3, -3.6], "ωB97M-V": [-4.3, -4.2, -3.7], "spread": [1.1, 1.8, 1.6]}, "other_reactions": [{"equation": "EtOH → OEt* + H*, by O–H scission, opening one of the face's Si–O bonds", "notes_on_the_results": {"doubts": ["At 250 °C its product mostly falls back.", "A path with a saddle 0.37 eV lower was passed over, for its poorer product or its other stages."]}}]}}, "inhibitor_layers": {"Cu(111)": {"form": "a layer of C₂H₅O from EtOH, held by O–Cu bonds (EtOH → C₂H₅O* + ½ H₂)", "molecules_in_the_cell": 7, "molecules_per_nm2": 4.7, "height_Å": 4.3, "bonds_to_the_face": {"O–Cu": {"for_each_molecule": 3.0, "mean_Å": 2.03}}, "share_of_the_face_hidden_from_above": 0.85, "widest_opening_from_above_Å": 1.5, "widest_opening_with_one_missing_Å": 2.9, "energy_of_adding_the_first_eV": {"r²SCAN+rVV10": -0.61, "rev-vdW-DF2": -0.32, "optB88-vdW": -0.41, "spread": "0.29 eV (48%)"}, "loss_by_heat": {"equation": "C₂H₅O* → C₂H₄O + H*", "top_eV": {"r²SCAN+rVV10": 1.1, "rev-vdW-DF2": 1.02, "optB88-vdW": 1.06, "spread": "0.08 eV (7%)"}, "reaction_energy_with_the_by_product_in_the_gas_eV": {"r²SCAN+rVV10": 1.18, "rev-vdW-DF2": 0.93, "optB88-vdW": 1.08, "spread": "0.25 eV (21%)"}, "vibrations": "calculated", "log10_rate_per_molecule_per_second": {"r²SCAN+rVV10": [2.8, 4.9, 6.3], "rev-vdW-DF2": [3.7, 5.6, 6.9], "optB88-vdW": [3.3, 5.3, 6.6], "spread": [0.9, 0.7, 0.6]}}, "loss_by_H₂O": {"equation": "C₂H₅O* + H₂O → EtOH + OH*", "doubts": ["Some of these results are doubtful; see the notes after them."], "top_eV": {"r²SCAN+rVV10": -0.16, "rev-vdW-DF2": -0.13, "optB88-vdW": -0.18, "spread": "0.05 eV (31%)"}, "reaction_energy_with_the_by_product_in_the_gas_eV": {"r²SCAN+rVV10": 0.48, "rev-vdW-DF2": 0.4, "optB88-vdW": 0.47, "spread": "0.08 eV (17%)"}, "vibrations": "calculated", "log10_rate_per_molecule_per_second": {"r²SCAN+rVV10": [1.3, 2.4, 2.9], "rev-vdW-DF2": [2.3, 3.0, 3.1], "optB88-vdW": [1.5, 2.5, 3.1], "spread": [1.0, 0.6, 0.2]}, "notes_on_the_results": {"doubts": ["This is of H₂O's binding. The face has rearranged under the bound molecule, in that 2 of its Cu–O bonds parted. The binding includes that, and no barrier to it was searched for."]}}}, "SiO₂": {"form": "a layer of C₂H₅O from EtOH, held by O–Si bonds, in place of some of the face's OH (EtOH + OH* → C₂H₅O* + H₂O)", "molecules_in_the_cell": 5, "molecules_per_nm2": 3.4, "height_Å": 2.1, "bonds_to_the_face": {"O–Si": {"for_each_molecule": 1.0, "mean_Å": 1.61}}, "hydrogen_bonds": {"the face's O–H to its O": {"for_each_molecule": 0.2, "mean_Å": 2.04}}, "share_of_the_face_hidden_from_above": 0.62, "widest_opening_from_above_Å": 4.2, "widest_opening_with_one_missing_Å": 4.8, "face's_protons_left_in_the_cell": {"O–H": 1}, "energy_of_adding_the_first_eV": {"r²SCAN+rVV10": -0.2, "rev-vdW-DF2": -0.21, "optB88-vdW": -0.29, "HSE06-D3(BJ)": -0.23, "ωB97M-V": -0.24, "spread": "0.09 eV (45%)"}, "loss_by_heat": {"equation": "C₂H₅O* + H* → EtOH", "doubts": ["Some of these results are doubtful; see the notes after them."], "top_eV": {"rev-vdW-DF2": 1.51, "optB88-vdW": 1.58, "HSE06-D3(BJ)": 1.62, "ωB97M-V": 1.69}, "reaction_energy_with_the_by_product_in_the_gas_eV": {"r²SCAN+rVV10": 2.22, "rev-vdW-DF2": 2.04, "optB88-vdW": 2.22, "HSE06-D3(BJ)": 2.13, "ωB97M-V": 2.23, "spread": "0.19 eV (9%)"}, "vibrations": "calculated", "log10_rate_per_molecule_per_second": {"r²SCAN+rVV10": [-8.2, -3.4, -0.4], "rev-vdW-DF2": [-6.0, -1.8, 0.8], "optB88-vdW": [-8.2, -3.4, -0.2], "HSE06-D3(BJ)": [-7.1, -2.7, 0.0], "ωB97M-V": [-8.3, -3.6, -0.7], "spread": [2.3, 1.8, 1.5]}, "notes_on_the_results": {"doubts": ["Another proposed path, which might be lower, came to nothing in DFT.", "The step C₂H₅O* + H* → EtOH uses up a cell's 1 remaining acidic H, so by itself it can take at most 1 of its 5 molecules, and only thins the layer."]}}, "loss_by_H₂O": {"equation": "C₂H₅O* + H₂O → EtOH + OH*", "doubts": ["Some of these results are doubtful; see the notes after them."], "top_eV": {"r²SCAN+rVV10": 0.95, "rev-vdW-DF2": 0.96, "optB88-vdW": 0.94, "HSE06-D3(BJ)": 1.08, "ωB97M-V": 1.06, "spread": "0.14 eV (15%)"}, "reaction_energy_with_the_by_product_in_the_gas_eV": {"r²SCAN+rVV10": 0.12, "rev-vdW-DF2": 0.15, "optB88-vdW": 0.23, "HSE06-D3(BJ)": 0.16, "ωB97M-V": 0.18, "spread": "0.11 eV (92%)"}, "vibrations": "calculated", "log10_rate_per_molecule_per_second": {"r²SCAN+rVV10": [-9.5, -7.3, -5.9], "rev-vdW-DF2": [-9.6, -7.4, -5.9], "optB88-vdW": [-9.4, -7.3, -5.8], "HSE06-D3(BJ)": [-11.0, -8.6, -6.9], "ωB97M-V": [-10.9, -8.4, -6.8], "spread": [1.6, 1.3, 1.1]}, "notes_on_the_results": {"doubts": ["Another proposed path, which might be lower, came to nothing in DFT."]}}, "notes_on_the_results": {"doubts": ["By r²SCAN+rVV10 this form wouldn't be taken up in 100 s at 100 Pa and then stay for a second, between 100 and 300 °C, so the layer may not form."]}}}, "precursor_on_a_full_layer": {"Cu(111)": {"note": "These take the layer as given, though r²SCAN+rVV10 doesn't show it to stay at 150 or 250 or 350 °C.", "cell": "1.48 nm², with 164 atoms in the slab and its layer, 2×2 k-points and a cutoff of 540 eV", "not_searched": ["The clean face's reaction Hf(MeCp)₂Me(OMe) → C₁₄H₁₉HfO* + H*, by C–H scission wasn't searched here."], "whole_molecule": {"held_by": "no bond or hydrogen bond, going by distances", "shortest_distances_Å": {"its Hf to an inhibitor's H": 3.26}, "height_of_its_Hf_above_the_undisturbed_layer's_highest_heavy_atom_Å": 3.8, "bader_charge_of_the_bound_molecule_e": 0.0, "binding_energy_eV": {"r²SCAN+rVV10": -0.64, "rev-vdW-DF2": -0.55, "optB88-vdW": -0.84, "spread": "0.29 eV (45%)"}, "vibrations": "estimated", "desorption": {"log10_rate_constant_per_second": {"r²SCAN+rVV10": [12.5, "at once", "at once"], "rev-vdW-DF2": ["at once", "at once", "at once"], "optB88-vdW": [10.0, 11.7, 12.8]}}}, "log10_rate_of_the_fastest_reaction_per_site_per_second": {"r²SCAN+rVV10": [-12.8, -11.2, -10.1], "rev-vdW-DF2": [-15.3, -13.3, -11.9], "optB88-vdW": [-10.5, -9.4, -8.6], "spread": [4.8, 3.9, 3.3]}, "other_reactions": [{"equation": "Hf(MeCp)₂Me(OMe) → Hf(MeCp)₂(OMe)* + Me*", "doubts": ["Some of these results are doubtful; see the notes after them."], "r²SCAN+rVV10": {"reaction_energy_eV": 0.65}, "notes_on_the_results": {"doubts": ["It rises to its products, with no saddle.", "At 250 °C its product mostly falls back.", "Its product has a HfC₁₃H₁₇O with no bond to the face or the layer. Whether that would stay wasn't calculated.", "The search moved inhibitors by up to 2.5 Å across the face, and the energies include that. No barrier to those moves was calculated, so the layer may block more than this shows."]}}]}, "SiO₂": "It wasn't calculated, since this layer isn't shown to stay at any of these temperatures, by any of the methods."}, "precursor_on_a_layer_with_one_molecule_missing": {"Cu(111)": {"note": "These take the layer as given, though r²SCAN+rVV10 doesn't show it to stay at 150 or 250 or 350 °C.", "cell": "1.48 nm², with 156 atoms in the slab and its layer, 2×2 k-points and a cutoff of 540 eV", "doubts": ["Some of these results are doubtful; see the notes after them."], "not_searched": ["The clean face's reaction Hf(MeCp)₂Me(OMe) → C₁₄H₁₉HfO* + H*, by C–H scission wasn't searched here.", "The products of scission of its Hf–Me bond didn't keep their bonds as DFT relaxed them."], "whole_molecule": {"held_by": "no bond or hydrogen bond, going by distances", "shortest_distances_Å": {"its H to the face's Cu": 2.64}, "height_of_its_Hf_above_the_undisturbed_layer's_highest_heavy_atom_Å": 1.9, "bader_charge_of_the_bound_molecule_e": -0.02, "binding_energy_eV": {"r²SCAN+rVV10": -0.95, "rev-vdW-DF2": -0.78, "optB88-vdW": -1.17, "spread": "0.39 eV (41%)"}, "vibrations": "estimated", "desorption": {"log10_prefactor_per_second_at_250_C": 18.8, "log10_rate_constant_per_second": {"r²SCAN+rVV10": [8.8, 10.7, 12.0], "rev-vdW-DF2": [10.8, 12.3, "at once"], "optB88-vdW": [6.1, 8.6, 10.2], "spread": [4.7, 3.7, null]}}}, "fastest_reaction_by_r²SCAN+rVV10_at_250_C": {"equation": "[C₂H₅O]* + Hf(MeCp)₂Me(OMe) → Me* + [C₂H₅O]Hf(MeCp)₂(OMe), where the inhibitor's group is in square brackets", "doubts": ["Some of these results are doubtful; see the notes after them."], "sort": "an attack at the O that anchors the inhibitor, with a ligand going to the face's Cu", "lengths_at_its_top_Å": {"Hf–C, parting": 2.36, "Hf–O, forming": 2.62}, "barrier_eV": {"r²SCAN+rVV10": 1.15, "rev-vdW-DF2": 1.19, "optB88-vdW": 1.22, "spread": "0.07 eV (6%)"}, "top_eV": {"r²SCAN+rVV10": 0.2, "rev-vdW-DF2": 0.41, "optB88-vdW": 0.05, "spread": "0.36 eV (180%)"}, "reaction_energy_with_the_by_product_in_the_gas_eV": {"r²SCAN+rVV10": -0.54, "rev-vdW-DF2": -0.59, "optB88-vdW": -0.51, "spread": "0.08 eV (15%)"}, "desorption_barrier_of_the_by_product_eV": {"r²SCAN+rVV10": 0.81, "rev-vdW-DF2": 0.64, "optB88-vdW": 1.01, "spread": "0.37 eV (46%)"}, "vibrations": "estimated", "log10_prefactor_per_second_at_250_C": 10.4, "notes_on_the_results": {"doubts": ["Its saddle wasn't followed down to the reactants and the products."]}}, "log10_rate_of_the_fastest_reaction_per_site_per_second": {"r²SCAN+rVV10": [-7.4, -6.9, -6.5], "rev-vdW-DF2": [-9.9, -8.9, -8.2], "optB88-vdW": [-5.6, -5.4, -5.2], "spread": [4.3, 3.5, 3.0]}, "notes_on_the_results": {"doubts": ["The search moved inhibitors by up to 2.9 Å across the face, and the energies include that. No barrier to those moves was calculated, so the layer may block more than this shows."]}}, "SiO₂": "It wasn't calculated, since this layer isn't shown to stay at any of these temperatures, by any of the methods."}, "comparison": {"about": "These are calculated steps on ideal slabs, and no forecast of whether or where a film grows, even where the methods agree. A rule that we built on such steps called 22 of 50 published cases of selective deposition rightly (44%), where always saying “no selectivity” gets 25. What follows comes from the same states as the rates above. The precursor's uptake is how often an empty site gains it for at least a second. Where the bound molecule stays that long, every collision is assumed to count, less any that a calculated saddle before that state turns back. Otherwise it's the collisions times the chance of its likeliest reaction that leaves its central atom there. It has a range where a product can fall back or carry that atom off, or where the whole molecule, if it ignored its neighbours, would fill most sites but leaves within a second, as the further step that uses that state up takes a second or no time. Where r²SCAN+rVV10 has a by-product leave within that second, its calculated exit is the further step, and gives no range. By our own criterion the inhibitor stays where a lone molecule takes the layer's form within 100 s at 100 Pa, and then can't return to the gas within a second. A form that loses an H to a metal, or an acidic one to a bare metallic nitride's N or a metal's adsorbed O (whose hop to the metal is assumed), stays instead unless it's over 0.2 eV uphill in free energy, with that H adsorbed or gone as H₂ at 0.1 Pa, and always where we lack the H's energy. The layer is then taken to be complete, unless heat removes one of its molecules, or takes one over the top of a scission on a metal (other than a β hydrogen's), within a second, which may only thin it, and the precursor then has no rate. Nor has it where a form that wouldn't last crosses such a top, or loses one of two fragments other than H, sooner than it returns to the gas. Otherwise, where no form stays the surface is taken to be clean, though a few molecules may still break there, and where only another form does, whose layer wasn't calculated, the precursor has no rate. A layer is full by our own cut-off on what a further molecule gains, and a missing molecule's site is as it was before the inhibitor came. Further bonds, cross-links and reactions of a molecule's leftover ligands are left out, and only a few sorts of loss were searched. A form that has given off a by-product is assumed not to return, though on a hydroxylated oxide it might, by taking a neighbouring OH's proton.", "the_inhibitor's_fate": {"Cu(111)": {"r²SCAN+rVV10": ["reacts too slowly to stay", "thins or decomposes", "thins or decomposes"], "rev-vdW-DF2": ["reacts too slowly to stay", "doesn't stay", "doesn't stay"], "optB88-vdW": ["reacts too slowly to stay", "reacts too slowly to stay", "doesn't stay"]}, "SiO₂": {"r²SCAN+rVV10": ["reacts too slowly to stay", "reacts too slowly to stay", "reacts too slowly to stay"], "rev-vdW-DF2": ["reacts too slowly to stay", "reacts too slowly to stay", "reacts too slowly to stay"], "optB88-vdW": ["reacts too slowly to stay", "reacts too slowly to stay", "reacts too slowly to stay"], "HSE06-D3(BJ)": ["reacts too slowly to stay", "reacts too slowly to stay", "reacts too slowly to stay"], "ωB97M-V": ["reacts too slowly to stay", "reacts too slowly to stay", "reacts too slowly to stay"]}}, "log10_of_the_precursor's_uptake_on_Cu(111)_over_that_on_SiO₂": {"without the inhibitor": {"r²SCAN+rVV10": ["-5.2 to 0.0", "-5.1 to -0.1", "-4.3 to 0.0"], "rev-vdW-DF2": ["-11.7 to -3.4", "-10.0 to -3.3", "-8.3 to -2.7"], "optB88-vdW": ["-10.3 to -2.1", "-9.7 to -3.1", "-9.2 to -3.6"], "spread": [6.5, 4.9, 4.9]}}, "at_250_C": {"the inhibitor": "By r²SCAN+rVV10, on Cu(111) the inhibitor thins or decomposes, and on SiO₂ it reacts too slowly to stay. On Cu(111) the layer's form lasts only if the H that it loses is carried off. On Cu(111) heat removes a better-held molecule of the layer in about 10^-5 s (C₂H₅O* → C₂H₄O + H*, +1.2 eV). What that leaves can differ from the calculated gap. On Cu(111) H₂O removes a better-held molecule of the layer in about 10^-2 s (C₂H₅O* + H₂O → EtOH + OH*, +0.5 eV). What that leaves can differ from the calculated gap. On SiO₂ the inhibitor would react in about 10^2.5 s, so a longer dose or a slightly lower barrier would leave some of it. By rev-vdW-DF2, on Cu(111) it doesn't stay. By optB88-vdW, on Cu(111) it reacts too slowly to stay.", "without the inhibitor": "By r²SCAN+rVV10, on Cu(111) the precursor is taken up by reacting (Hf(MeCp)₂Me(OMe) → C₁₄H₁₉HfO* + H*, by C–H scission), at about 10^-2 s⁻¹, or at very roughly 10^3 s⁻¹ if the product of another path (Hf(MeCp)₂Me(OMe) → Hf(MeCp)₂(OMe)* + Me*), which can fall back, is used up at once. On Cu(111) that holds only if the H that it loses doesn't return. On SiO₂ the precursor is taken up by reacting (O–H* + Hf(MeCp)₂Me(OMe) → O–Hf(MeCp)₂(OMe)* + CH₄), at about 10^3 s⁻¹. Its calculated uptake is left undecided between the two by r²SCAN+rVV10, but at least tenfold faster on SiO₂ by rev-vdW-DF2 and optB88-vdW."}}, "run_times": {"about": "Measured hours of all the calculations that this pair draws on, most of which other records share. A card is a GPU.", "programs": ["dft", "dft", "PET-MAD-S 1.6.0", "dft-python", "simple-dftd3 1.7"], "r²SCAN+rVV10": {"core_hours": 2655.1}, "rev-vdW-DF2": {"core_hours": 246.74}, "optB88-vdW": {"core_hours": 232.29}, "HSE06-D3(BJ)": {"core_hours": 0.4, "card_hours": 0.16}, "ωB97M-V": {"core_hours": 1.18, "card_hours": 0.32}, "searches, and other runs": {"core_hours": 978.13, "card_hours": 0.29}}}